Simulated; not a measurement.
{"formula": "Pa4OsRh3", "space_group": "Pmm2", "property": "orbital make-up of the electronic states", "method": {"name": "r²SCAN, with Löwdin's projections of the states", "program": "our DFT code", "known_error": "In our tests on 61 crystals, our DFT code and VASP agreed within 0.05 eV on a centre and 1 point on a share nine times in ten, but another choice of orbitals often changes a share by 10 to 60% of itself, and typically moves a centre by 0.1 eV, or by 0.3 for an early metal's d and 0.7 for a metal's p."}, "notes": ["Our DFT code projects the states on free atoms' orbitals, made orthogonal by Löwdin's method, and our own script averages over energy, so counts and shares are approximate.", "A shell's centre is the mean energy of the middle 80% of its filled states, over all its element's atoms, and its marks are the means around their 10% and 90% points. Its count includes its share of the bonds, so a formally empty shell has one too.", "Energies are from the Fermi level, and states are counted down to −12 eV, or −17 for Pa 6d. A shell may have gaps between its marks, so its centre is a mean and needn't be a level. Weight in a distant band can pull a mark far out, and the centre too.", "In reality the 5f states of Pa are much changed by spin–orbit coupling and by correlation, which are left out, so their figures are only a rough guide.", "Densities of states are of both spins, and are converged to about 5%, except beside narrow peaks and in dips. Those at the Fermi level are averaged over about 0.1 eV, so beside a steep edge they take in its tail.", "The rest of the states lies in shells that aren't named, such as most elements' outer s, or in no orbital, as between the atoms. Most metals' empty p shells aren't projected on, so their neighbours' counts and shares take in part of that weight.", "The d shell of Pa is wide enough to take in part of the neighbours' states, so its weight in the filled states and at the Fermi level can be too high.", "These states are calculated without spin–orbit coupling, which would split Os 5d.", "The remaining notes are on the crystal's structure and ground state.", "Few compounds of Pa have been made, so a missing competing phase is likelier than usual.", "DFT can miss strong correlation in the 5f bands of protactinium, so the real states at the Fermi level may be quite different."], "structure": {"cell": {"a": 3.796, "b": 3.991, "c": 11.191}, "sites": [["Pa", "1a", 0, 0, 0], ["Pa", "1b", 0, 0.5, 0.2756], ["Pa", "1c", 0.5, 0, 0.5062], ["Pa", "1d", 0.5, 0.5, 0.7764], ["Os", "1a", 0, 0, 0.7409], ["Rh", "1b", 0, 0.5, 0.5368], ["Rh", "1c", 0.5, 0, 0.2416], ["Rh", "1d", 0.5, 0.5, 0.0431]], "relaxed_in": "r²SCAN", "starting_structure": "a calculated one from the Alexandria database"}, "values": {"filled_shells": {"Pa 6d": {"electrons_per_atom": 3.0, "centre_eV": -2.95, "lower_mark_eV": -4.8, "upper_mark_eV": -0.6}, "Pa 5f": {"electrons_per_atom": 1.6, "centre_eV": -1.76, "lower_mark_eV": -4.0, "upper_mark_eV": -0.1}, "Os 5d": {"electrons_per_atom": 6.8, "centre_eV": -2.83, "lower_mark_eV": -4.4, "upper_mark_eV": -1.6}, "Rh 4d": {"electrons_per_atom": 8.0, "centre_eV": -3.6, "lower_mark_eV": -4.7, "upper_mark_eV": -2.3}}, "states_at_the_fermi_level_per_eV_per_atom": 1.11, "mean_states_per_eV_per_atom_in_ranges_from_the_fermi_level": {"−1.5 to 0 eV": 0.67, "−0.3 to 0 eV": 0.89, "0 to 0.3 eV": 1.48, "0 to 1.5 eV": 3.78}, "shares_at_the_fermi_level_percent": {"Pa 5f": 61, "Pa 6d": 25, "Rh 4d": 5, "Os 5d": 2, "the rest": 8}, "states_at_the_fermi_level_per_eV_per_atom_of_its_element": {"Pa 6d": 0.55, "Pa 5f": 1.36, "Os 5d": 0.16, "Rh 4d": 0.14}}, "ground_state": {"method": "r²SCAN", "program": "our DFT code", "energy_above_hull_meV_per_atom": 5, "magnetic_order": "none"}, "notes_on_the_results": {"notes": ["Within 1.5 eV of the Fermi level the density of states, per eV and atom and averaged over about 0.1 eV, is highest (5.93) at +1.15 eV. Within 1.5 eV of the Fermi level it is lowest (0.39) at −1.15 eV."]}, "run_times": {"this_property": ["Our DFT code, r²SCAN single point with density of states (8 atoms, 324 k-points, 1,734-point k-mesh for the density of states): 74 s on 16 vCPUs (Intel Xeon)."]}}